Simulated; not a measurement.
{"formula": "RbPu(SO4)2", "space_group": "P2/c", "property": "band gap", "method": {"name": "HSE06, without phonons or spin–orbit coupling", "program": "dft", "known_error": "We have no test on such magnets, and in our tests on four magnetic dioxides of actinides HSE06 missed the measured gap by 0.3 eV on average."}, "notes": ["Spin–orbit coupling, which is left out, splits a partly filled f shell, and may change this gap markedly.", "Coordinates of k are in the reciprocal axes of the conventional cell.", "The remaining notes are on the crystal's structure and ground state.", "A partly filled 5f shell has several states in r²SCAN, and a calculation can end in one that is up to 0.1 eV per atom above the lowest, with another gap and another ranking of the magnetic orders.", "r²SCAN puts the filled 5f levels of plutonium too high and the empty ones too low, so the real gap may be much wider than r²SCAN's, as it was by 1.5 to 2 eV in our tests of three dioxides.", "r²SCAN can choose the wrong magnetic order, or give one to a crystal that really has none."], "caution": "The crystal's structure or ground state is in some doubt; see the notes after the results.", "values": {"band_gap_eV": 3.67, "gap_type": "indirect, but nearly direct", "valence_top_at": "zone-boundary point k = (0, 0.5, 0)", "conduction_bottom_at": "zone-boundary point k = (0.5, 0, −0.5)", "least_direct_gap_eV": 3.68, "least_direct_gap_at": "zone-boundary point k = (0, 0.5, 0)", "band_gap_with_spin_orbit_eV": null}, "structure": {"cell": {"a": 8.908, "b": 5.279, "c": 7.935, "beta": 94.92}, "sites": [["Rb", "2e", 0, 0.1998, 0.25], ["Pu", "2f", 0.5, 0.1269, 0.25], ["S", "4g", 0.2767, 0.3051, 0.8442], ["O", "4g", 0.1378, 0.2924, 0.9256], ["O", "4g", 0.2744, 0.1346, 0.6946], ["O", "4g", 0.3086, 0.4315, 0.2936], ["O", "4g", 0.4113, 0.2112, 0.957]], "relaxed_in": "r²SCAN", "starting_structure": "a guess, made by putting other elements into another crystal's structure, and relaxing or resizing it with learned potentials"}, "ground_state": {"method": "r²SCAN", "program": "dft", "energy_above_hull_meV_per_atom": 0, "band_gap_eV": 0.95, "band_gap_with_spin_orbit_eV": 0.79, "magnetic_order": "antiferromagnetic", "kind_of_order_is_decided_in_this_method": false}, "notes_on_the_results": {"notes": ["HSE06 with spin–orbit coupling isn't set up here for magnets. The change that the coupling makes in r²SCAN would leave a gap of 3.51 eV, but what it does to this partly filled shell there needn't hold in HSE06.", "The remaining notes are on the crystal's structure and ground state.", "The ground state's moments on plutonium are the spins alone, without the orbital moments that spin–orbit coupling brings. The real moments on plutonium, and their order, may be quite different, or they may vanish.", "The magnetic order is undecided, since the lowest states are too close to rank with confidence."]}, "run_times": {"this_property": ["HSE06 single point with band energies, 2 runs (24 atoms, 24 k-points, bands at 4 k-points, spin-polarised): 11 to 17 min each on 16 vCPUs (Intel Xeon).", "PBEsol+U single point, 2 runs (24 atoms, 12 k-points, spin-polarised): 35 to 60 s each on 4 vCPUs (Intel Xeon).", "PBEsol+U search for the lowest filling of the orbitals (24 atoms, 12 k-points, spin-polarised, light settings): 1.8 min on 4 vCPUs (Intel Xeon).", "Together these used 7.7 vCPU-hours."]}}